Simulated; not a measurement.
{"formula": "RbMnH4", "space_group": "C2/m", "property": "band gap", "method": {"name": "HSE06, without phonons or spin–orbit coupling", "program": "dft", "known_error": "In our tests on 44 magnetic insulators of 3d metals, HSE06 missed the measured gap, mostly an edge of absorption, by 0.7 eV on average, and was usually too wide."}, "notes": ["The least direct gap is taken within one spin.", "HSE06's band edges were sought on its k-mesh, at points where the ground state's bands lie at or near their edges, and where its own levels pointed to a narrower gap. So a place that symmetry doesn't fix is usually taken from those bands, and is only rough.", "HSE06 can hold up moments and open a false gap in a compound that is really a metal, as many with one d electron or a mixed valence are.", "Coordinates of k are in the reciprocal axes of the conventional cell.", "The remaining notes are on the crystal's structure and ground state.", "r²SCAN can give a metal moments that are too large, or that the real one lacks, and can choose the wrong order."], "caution": "Some of these results are doubtful; see the notes after them.", "structure": {"cell": {"a": 11.315, "b": 6.122, "c": 4.884, "beta": 97.19}, "sites": [["Rb", "4i", 0.1869, 0, 0.2053], ["Mn", "4i", 0.4699, 0, 0.7212], ["H", "4g", 0, 0.3206, 0], ["H", "4i", 0.3198, 0, 0.748], ["H", "8j", 0.0759, 0.3441, 0.5774]], "relaxed_in": "r²SCAN", "starting_structure": "a calculated one from the Alexandria database"}, "values": {"band_gap_eV": 0.76, "gap_type": "indirect", "valence_top_at": "near k = (0, 0.44, 0)", "conduction_bottom_at": "near k = (0.05, 0.49, −0.5)", "least_direct_gap_eV": 1.52, "least_direct_gap_at": "near k = (0, 0.47, 0.5)"}, "ground_state": {"method": "r²SCAN", "program": "dft", "energy_above_hull_meV_per_atom": 79, "band_gap_eV": 0.0, "magnetic_order": "ferromagnetic", "kind_of_order_is_decided_in_this_method": false}, "notes_on_the_results": {"notes": ["Both edges belong to the majority spin.", "HSE06's state is the lower of two that were found with the d or f orbitals filled differently, by 5 meV per atom.", "The structure was relaxed as a metal's, since r²SCAN leaves it no gap.", "The remaining notes are on the crystal's structure and ground state.", "The magnetic order is undecided, since the lowest states are too close to rank with confidence.", "The gap depends on the order: in r²SCAN and on the same k-points, another state, with opposed spins and no net moment, has a gap of 0.22 eV.", "The ground state's bands, in r²SCAN, touch or overlap only slightly, and that functional can close a real gap."]}, "run_times": {"this_property": ["HSE06 single point with band energies, 2 runs (12 atoms, 135 k-points, bands at 10 k-points, spin-polarised): 65 to 95 s each on 16 vCPUs (Intel Xeon).", "PBEsol+U single point, 2 runs (12 atoms, 18 k-points, spin-polarised): 9 to 10 s each on 4 vCPUs (Intel Xeon).", "PBEsol+U search for the lowest filling of the orbitals (12 atoms, 18 k-points, spin-polarised, light settings): 50 s on 4 vCPUs (Intel Xeon).", "Together these used 47 vCPU-minutes."]}}